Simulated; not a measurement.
{"property": "core-level binding energies and their shifts (XPS)", "surface": "Si₀.₅Ge₀.₅(100)-(2×1), with one H on each dimer atom", "species": "Sn(NMe2)4 (tetrakis(dimethylamido)tin), after a reaction on the surface. It is split into C6H18N3Sn (bonded to the surface's Ge) and C2H6N (bonded to the surface's Si). Within the adsorbate 1 Sn–N bond opened. Within the slab 1 Ge–Si bond opened.", "structure_from": "r²SCAN+rVV10 in our DFT code relaxed it, after a search with a learned potential. That search was for the whole adsorbate and met this product on the way, so other products may lie lower, and the barrier to it wasn't calculated. In that functional it lies at -1.42 eV from the clean slab and the free adsorbate.", "series": ["Core levels of the products of the adsorption of the compounds M(NMe2)4 on Si₀.₅Ge₀.₅(100)-(2×1), with one H on each dimer atom, changing the central atom M", "Core levels of the products of the adsorption of Sn(NMe2)4 on H-ended (100) faces, changing the semiconductor", "Core levels of the products of the adsorption of Sn(NMe2)4 on Si₀.₅Ge₀.₅(100), changing how the surface is ended"], "slab": "The slab was cut from the bulk crystal, with 7 atomic layers and an H-capped back. The lowest 2 layers and their H are held. Here its cell has 28 Si, 28 Ge, 48 H, Sn, 8 C and 4 N in all, on 1.22 nm², which makes 0.82 of the added species per nm². The alloy is one random arrangement, with each layer half Ge and every dimer Si–Ge, whereas Ge gathers at a real face.", "definition": "A binding energy is the energy that takes one electron out of that atom's core shell, with the other electrons relaxed and the nuclei held, as in the main line of an X-ray photoelectron spectrum (XPS). It counts from the clean face's vacuum level, with the substrate's own lines held where they are on the clean face, as spectra are aligned in practice. A measured spectrum counts from the sample's Fermi level, and so lies several eV lower, so it's the distances between the lines here, the substrate's included, that compare with one. A shift is this line less the other, so that a positive one is a higher binding energy. Its initial-state part is the change in the depth of the shell's Kohn–Sham level without a hole, and its final-state part is the rest, which is negative where the hole is better screened. Satellites, multiplets and vibrations are left out.", "method": "Plane-wave PAW DFT in VASP 6.6.1, in r²SCAN, HSE06 and PBEsol, all on that one structure, with a cutoff of 450 eV, real-space projectors, Gaussian smearing of 0.05 eV, a shifted 2×2 mesh, and the Coulomb kernel cut off across the vacuum. The PAW files are Si_GW, Ge_d, H, Sn_d, C and N_GW. Each energy is the difference of two self-consistent total energies, with and without the hole (ΔSCF). The hole is spherical and has no spin, and the rest of the core is frozen. The runs have no spin. The electron leaves the slab. Our own classical correction turns the thin slab, with a hole in every cell, into a thick solid with one hole. It treats the hole as a charge in a layered dielectric (after Komsa and Pasquarello, Phys. Rev. Lett. 110, 095505, 2013), whose permittivity is the slab's own answer to a field in r²SCAN. With a hole the bands' fillings are held, with few or no empty bands, so VASP's warnings of too few bands and of their order are expected. The energy is minimised until a step gains under 3 meV, or for at most 16 steps (twice, if those still gain over 30), in PBEsol from the ground state's orbitals, and then in each other functional from the last one's. That aims at the state which grows out of the ground state, though where the hole pulls an empty level down, electrons can drift into it. Ge's 3d shell is in the valence, so a hole in its 3p shell stands in for one in 3d. HSE06 took one point of that mesh, plus r²SCAN's change from there to the whole mesh. Charges are Bader's, from critic2, and count the hole's own. They're only a rough guide to a shift, since a hole makes its atom's basin swell, and the border between two atoms of one element moves easily. So a species' gain of Bader electrons overstates what the hole draws from the slab, most of all where its atom is bonded to the surface. A bond here is a distance within about 0.4 Å of the sum of two covalent radii.", "scale": "The calculation gives only differences, so each functional is made to match one measured line of each element, which no shift depends on: Sn 3d5/2 at 484.9 eV from the Fermi level in white tin (as given by the X-Ray Data Booklet), with HSE06 made to match r²SCAN on SnMe4 gas instead; N 1s at 405.52 eV in NH3 gas (as given by Jana and Herbert, 2023); C 1s at 290.84 eV in CH4 gas (as given by Wang and Chong, 2025); Si 2p3/2 at 107.1 eV in SiH4 gas (our estimate from the 107.3 eV that Ozaki et al., 2016 give for Si 2p, which we take for the doublet's centre); Ge 3d5/2 at 36.85 eV in GeH4 gas (our estimate from the unresolved doublet's 36.9 eV in Perry and Jolly, 1973, on a later calibration). ", "known_errors": "Our lab check was on bare and ended faces of Si, Ge, diamond and SiC, small organic molecules on Si and Ge, and bare III–V faces. r²SCAN missed 31 measured shifts between two lines of one element in one sample by 0.12 eV on average, or 25% of their mean size (HSE06 by 0.12 eV and PBEsol by 0.14 eV), and by 0.6 at most, and had the right sign in 24 of the 25 of 0.2 eV or more. It missed 6 distances between lines of unlike elements by 0.17 eV on average, or 0.06% (HSE06 by 0.16 eV and PBEsol by 0.24 eV), and by 0.3 at most. In a change of those from one species or surface to another it missed by 0.23 eV, or 25% of the changes' mean size. That met our own marks. It had no case like this one, with such a species on this sort of substrate, so these values' errors may be larger. The scale of Sn is set in a metallic crystal, and carries over to other materials less well. On such scales r²SCAN's binding energies of gases were off from measurements by -0.1 to +0.1 eV for Sn, -1.2 to -0.3 eV for Ti, -1.1 to -0.3 eV for Cr, +0.3 to +0.4 eV for Fe and +0.2 to +0.9 eV for Co (at most 0.3%), and no other element was tested. A distance between such a line and another element's has that error too, and shifts between like compounds should be surer. On the molecules by which we chose the PAW files, r²SCAN's shifts differed on average from those of all-electron PySCF, whose whole core relaxes, by 0.03 eV for Sn (1%; 5 molecules; 0.17 eV in the final-state part alone), 0.04 eV for N (1%; 8 molecules; 0.02 eV in the final-state part alone), 0.05 eV for C (1%; 10 molecules; 0.03 eV in the final-state part alone), 0.18 eV for Si (7%; 6 molecules; 0.11 eV in the final-state part alone) and 0.04 eV for Ge (1%; 5 molecules; 0.10 eV in the final-state part alone). In tests on a few insulators and semiconductors, a line moved by 0.03 eV on average and 0.16 at most with the holes twice as far apart, at the same coverage (21 holes, in PBEsol); by 0.03 eV on average and 0.10 at most with a thicker slab (9 holes, in PBEsol); by 0.01 eV on average and 0.08 at most with a finer k-mesh (15 holes, in PBEsol); by 0.03 eV on average and 0.13 at most with a cutoff of 600 eV and exact projectors (9 holes, in r²SCAN). Between our thin slabs of one compound, the distance of the substrate's own lines from each other varies by up to about 0.4 eV (0.7 in SrTiO₃). No shift of a surface species from a free molecule was checked against measurements, and such a one also has the error of the face's vacuum level. The lines are for this coverage, and include the field of the species in the other cells. In three PBEsol tests outside metals, a quarter of the coverage moved a line by 0.14 to 0.37 eV, or 14 to 27% of the species' change to the vacuum level. A line also depends on its structure: bonds 0.02 Å shorter moved one molecule's Hf 4f by 0.22 eV.", "substrate": {"about": "Its own lines are of a hole on one atom near the clean slab's middle, which is only 4 Å under its outermost atoms, moved by their initial-state shifts to the mean of that element's atoms there.", "binding_energy_eV": {"Si 2p3/2": {"r²SCAN": 103.95, "HSE06": 104.0, "PBEsol": 104.08}, "Ge 3d5/2": {"r²SCAN": 33.63, "HSE06": 33.68, "PBEsol": 33.69}}, "standard_deviation_of_those_atoms'_levels_in_r²SCAN_eV": {"Si": 0.18, "Ge": 0.12}, "electronic_permittivity_in_the_slab's_middle_in_r²SCAN": 12.4, "change_of_the_vacuum_level_from_the_clean_face's_in_r²SCAN_eV": -0.3}, "lines": [{"line": "Sn 3d5/2", "atom": "Sn1", "which_is": "Sn in C6H18N3Sn, bonded to 3 N, and to Ge of the surface", "atoms_like_it_with_itself": 1, "bond_lengths_ang": {"N": [2.03, 2.05, 2.07], "surface Ge": [2.65]}, "height_over_the_clean_face's_outermost_heavy_atom_ang": 2.7, "binding_energy_eV": {"r²SCAN": 490.35, "HSE06": 490.39, "PBEsol": 490.17}, "shifts": [{"from": "free Sn(NMe2)4's Sn bonded to 4 N", "eV": {"r²SCAN": -1.13, "HSE06": -1.19, "PBEsol": -1.15}, "initial-state_part_in_r²SCAN_eV": 0.53, "final-state_part_in_r²SCAN_eV": -1.66}], "in_r²SCAN": {"bader_charge_without_and_with_the_hole_e": [1.64, 1.72], "species'_gain_of_bader_electrons_with_the_hole": 0.48, "correction_for_the_hole's_images_already_included_eV": 2.94}}, {"line": "N 1s", "atom": "N2", "which_is": "N in C2H6N, bonded to 2 C, and to Si of the surface", "atoms_like_it_with_itself": 1, "bond_lengths_ang": {"C": [1.45, 1.46], "surface Si": [1.73]}, "height_over_the_clean_face's_outermost_heavy_atom_ang": 1.6, "binding_energy_eV": {"r²SCAN": 402.79, "HSE06": 402.78, "PBEsol": 402.89}, "shifts": [{"from": "free Sn(NMe2)4's N bonded to 2 C and Sn", "eV": {"r²SCAN": -0.59, "HSE06": -0.66, "PBEsol": -0.66}, "initial-state_part_in_r²SCAN_eV": 0.63, "final-state_part_in_r²SCAN_eV": -1.22}], "in_r²SCAN": {"bader_charge_without_and_with_the_hole_e": [-1.56, -1.34], "species'_gain_of_bader_electrons_with_the_hole": 0.19, "correction_for_the_hole's_images_already_included_eV": 2.8}}, {"line": "C 1s", "atom": "C3", "which_is": "C in C2H6N, bonded to 3 H and N", "atoms_like_it_with_itself": 2, "bond_lengths_ang": {"H": [1.09, 1.09, 1.1], "N": [1.45]}, "height_over_the_clean_face's_outermost_heavy_atom_ang": 2.3, "binding_energy_eV": {"r²SCAN": 289.8, "HSE06": 289.79, "PBEsol": 289.7}, "shifts": [{"from": "free Sn(NMe2)4's C bonded to 3 H and N", "eV": {"r²SCAN": -1.17, "HSE06": -1.2, "PBEsol": -1.24}, "initial-state_part_in_r²SCAN_eV": 0.42, "final-state_part_in_r²SCAN_eV": -1.59}], "in_r²SCAN": {"bader_charge_without_and_with_the_hole_e": [0.39, -0.75], "species'_gain_of_bader_electrons_with_the_hole": 0.17, "range_of_the_like_atoms'_initial-state_shifts_from_this_one_eV": [0.0, 0.08], "correction_for_the_hole's_images_already_included_eV": 2.87}}, {"line": "N 1s", "atom": "N4", "which_is": "N in C6H18N3Sn, bonded to 2 C and Sn", "atoms_like_it_with_itself": 3, "bond_lengths_ang": {"C": [1.46, 1.46], "Sn": [2.07]}, "height_over_the_clean_face's_outermost_heavy_atom_ang": 3.9, "binding_energy_eV": {"r²SCAN": 402.29, "HSE06": 402.32, "PBEsol": 402.44}, "shifts": [{"from": "free Sn(NMe2)4's N bonded to 2 C and Sn", "eV": {"r²SCAN": -1.09, "HSE06": -1.12, "PBEsol": -1.11}, "initial-state_part_in_r²SCAN_eV": 0.3, "final-state_part_in_r²SCAN_eV": -1.39}], "in_r²SCAN": {"bader_charge_without_and_with_the_hole_e": [-1.23, -1.17], "species'_gain_of_bader_electrons_with_the_hole": 0.33, "range_of_the_like_atoms'_initial-state_shifts_from_this_one_eV": [-0.25, 0.1], "correction_for_the_hole's_images_already_included_eV": 3.12}}, {"line": "C 1s", "atom": "C5", "which_is": "C in C6H18N3Sn, bonded to 3 H and N", "atoms_like_it_with_itself": 6, "bond_lengths_ang": {"H": [1.09, 1.1, 1.1], "N": [1.46]}, "height_over_the_clean_face's_outermost_heavy_atom_ang": 3.4, "binding_energy_eV": {"r²SCAN": 289.84, "HSE06": 289.82, "PBEsol": 289.79}, "shifts": [{"from": "free Sn(NMe2)4's C bonded to 3 H and N", "eV": {"r²SCAN": -1.12, "HSE06": -1.16, "PBEsol": -1.15}, "initial-state_part_in_r²SCAN_eV": 0.29, "final-state_part_in_r²SCAN_eV": -1.41}], "in_r²SCAN": {"bader_charge_without_and_with_the_hole_e": [0.36, -0.78], "species'_gain_of_bader_electrons_with_the_hole": 0.21, "range_of_the_like_atoms'_initial-state_shifts_from_this_one_eV": [-0.18, 0.05], "correction_for_the_hole's_images_already_included_eV": 3.07}}, {"line": "Si 2p3/2", "atom": "Si6", "which_is": "surface Si bonded to H, Si and Ge, and to N of the species", "atoms_like_it_with_itself": 1, "bond_lengths_ang": {"H": [1.5], "Si": [2.36], "Ge": [2.39], "species N": [1.73]}, "height_over_the_clean_face's_outermost_heavy_atom_ang": 0.0, "binding_energy_eV": {"r²SCAN": 104.48, "HSE06": 104.53, "PBEsol": 104.48}, "shifts": [{"from": "the substrate's own line", "eV": {"r²SCAN": 0.53, "HSE06": 0.53, "PBEsol": 0.4}, "initial-state_part_in_r²SCAN_eV": 0.0, "final-state_part_in_r²SCAN_eV": 0.53}], "in_r²SCAN": {"bader_charge_without_and_with_the_hole_e": [1.56, 0.63], "correction_for_the_hole's_images_already_included_eV": 2.59}}, {"line": "Ge 3d5/2", "atom": "Ge7", "which_is": "surface Ge bonded to H and 2 Ge, and to Sn of the species", "atoms_like_it_with_itself": 1, "bond_lengths_ang": {"H": [1.56], "Ge": [2.45, 2.45], "species Sn": [2.65]}, "height_over_the_clean_face's_outermost_heavy_atom_ang": 0.1, "binding_energy_eV": {"r²SCAN": 33.84, "HSE06": 33.93, "PBEsol": 33.85}, "shifts": [{"from": "the substrate's own line", "eV": {"r²SCAN": 0.21, "HSE06": 0.25, "PBEsol": 0.16}, "initial-state_part_in_r²SCAN_eV": 0.1, "final-state_part_in_r²SCAN_eV": 0.11}], "in_r²SCAN": {"bader_charge_without_and_with_the_hole_e": [0.17, -0.06], "correction_for_the_hole's_images_already_included_eV": 2.69}}], "agreement_of_the_functionals": {"shifts_whose_sign_they_agree_on": 7, "shifts_whose_sign_they_disagree_on": 0, "their_mean_span": "0.07 eV, or 8% of the shifts' mean size"}, "clean_face's_top_atoms'_binding_energies_in_r²SCAN_eV": ["Ge bonded to H, 2 Ge and Si, 0.0 Å deep: 33.85", "Si bonded to H and 3 Ge, 0.0 Å deep: 104.17", "Ge bonded to H, 2 Si and Ge, 0.0 Å deep: 33.84", "Ge bonded to H and 3 Si, 0.0 Å deep: 33.86", "Si bonded to H, Si and 2 Ge, 0.1 Å deep: 104.14", "Si bonded to H, 2 Si and Ge, 0.1 Å deep: 104.13", "Ge bonded to Si and 3 Ge, 1.2 Å deep: 33.63", "Si bonded to Si and 3 Ge, 1.3 Å deep: 103.95"], "structure": {"about": "In Å, with z along the outward normal. The atoms with lines are numbered, and the rest of the species and the slab's nearest atoms follow.", "cell_ang": [[11.067, 0.0, 0.0], [0.0, 11.067, 0.0], [0.0, 0.0, 26.0]], "atoms": ["Sn1 0.00 0.00 0.00", "N2 -2.90 2.76 -1.10", "C3 -1.71 3.26 -0.44", "N4 -1.69 0.30 1.16", "C5 -2.88 -0.33 0.61", "Si6 -3.32 3.24 -2.71", "Ge7 -0.12 -0.03 -2.64", "C 0.15 -3.02 -0.21", "N 0.75 -1.86 0.39", "C 1.38 -2.17 1.66", "H -0.66 -3.47 0.39", "H 0.90 -3.81 -0.37", "H -0.27 -2.78 -1.20", "H 1.75 -1.26 2.13", "H 2.23 -2.85 1.51", "H 0.69 -2.66 2.37", "C 1.19 2.38 1.52", "N 1.43 1.07 0.97", "C 2.81 0.87 0.56", "H 0.16 2.47 1.87", "H 1.38 3.21 0.81", "H 1.84 2.55 2.39", "H 3.47 0.96 1.43", "H 2.94 -0.13 0.14", "H 3.15 1.61 -0.19", "C -1.47 -0.14 2.53", "H -3.76 -0.05 1.19", "H -3.05 0.01 -0.42", "H -2.83 -1.43 0.61", "H -2.30 0.21 3.16", "H -0.55 0.29 2.93", "H -1.42 -1.23 2.63", "C -4.05 2.74 -0.19", "H -0.84 3.14 -1.08", "H -1.55 2.67 0.47", "H -1.78 4.32 -0.16", "H -4.90 2.24 -0.66", "H -4.37 3.75 0.10", "H -3.78 2.19 0.71", "H -4.38 4.31 -2.62", "H 0.99 -1.12 -2.73", "H 2.19 3.16 -1.38", "H -0.27 5.63 -1.40", "Si -1.70 4.32 -4.05", "H 2.61 8.48 -1.46", "Ge -4.48 1.55 -3.94", "H -3.34 -2.58 -1.42", "Ge -1.82 -1.18 -3.96", "Ge 1.01 1.66 -4.03", "H -5.85 -0.08 -1.32", "Ge 0.14 5.26 -2.83", "H 5.06 5.98 -1.36", "Si 1.86 3.52 -2.79", "Si -3.69 -2.13 -2.80", "Si 2.92 8.05 -2.85", "Ge -5.41 -0.39 -2.76", "Si 1.13 7.07 -4.03"]}, "run_times": ["the ground state of a slab in VASP, in PBEsol and then r²SCAN, with its answer to a field (117 atoms): 1,421 s on 16 vCPUs (AMD EPYC).", "the ground state of a slab in VASP, in PBEsol and then r²SCAN and then HSE06 (117 atoms): 1,325 s on 16 vCPUs (AMD EPYC).", "a core hole of a slab in VASP, in PBEsol and then r²SCAN, 7 runs (117 atoms): 404 to 715 s each on 16 vCPUs (AMD EPYC, Intel Xeon).", "a core hole of a slab in VASP, in PBEsol and then r²SCAN and then HSE06, 7 runs (117 atoms): 1,024 to 2,138 s each on 16 vCPUs (AMD EPYC, Intel Xeon)."]}